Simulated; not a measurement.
{"formula": "CaY4Bi5", "space_group": "Immm", "property": "orbital make-up of the electronic states", "method": {"name": "r²SCAN+rVV10, with Löwdin's projections of the states", "program": "our DFT code", "known_error": "In our tests on 61 crystals, our DFT code and VASP agreed within 0.05 eV on a centre and 1 point on a share nine times in ten, but another choice of orbitals often changes a share by 10 to 60% of itself, and typically moves a centre by 0.1 eV, or by 0.3 for an early metal's d and 0.7 for a metal's p."}, "notes": ["Our DFT code projects the states on free atoms' orbitals, made orthogonal by Löwdin's method, and our own script averages over energy, so counts and shares are approximate.", "A shell's centre is the mean energy of the middle 80% of its filled states, over all its element's atoms, and its marks are the means around their 10% and 90% points. Its count includes its share of the bonds, so a formally empty shell has one too.", "Energies are from the Fermi level, and states are counted down to −17 eV. A shell may have gaps between its marks, so its centre is a mean and needn't be a level. Weight in a distant band can pull a mark far out, and the centre too.", "Densities of states are of both spins, and are converged to about 5%, except beside narrow peaks and in dips. Those at the Fermi level are averaged over about 0.1 eV, so beside a steep edge they take in its tail.", "The rest of the states lies in shells that aren't named, such as most elements' outer s, or in no orbital, as between the atoms. Most metals' empty p shells aren't projected on, so their neighbours' counts and shares take in part of that weight.", "The empty d shell of Ca is projected on for the shares, and not for the counts.", "The d shells of Ca and Y are wide enough to take in part of the neighbours' states, so their weight in the filled states and at the Fermi level can be too high.", "These states are calculated without spin–orbit coupling, which would split Bi 6p."], "structure": {"cell": {"a": 4.466, "b": 6.312, "c": 22.418}, "sites": [["Ca", "2a", 0, 0, 0], ["Y", "4i", 0, 0, 0.2004], ["Y", "4i", 0, 0, 0.4014], ["Bi", "2d", 0.5, 0, 0.5], ["Bi", "4j", 0.5, 0, 0.1033], ["Bi", "4j", 0.5, 0, 0.3005]], "relaxed_in": "r²SCAN+rVV10", "starting_structure": "a calculated one from the Alexandria database"}, "values": {"filled_shells": {"Y 4d": {"electrons_per_atom": 1.9, "centre_eV": null, "lower_mark_eV": null, "upper_mark_eV": -0.6}, "Bi 6s": {"electrons_per_atom": 1.7, "centre_eV": -10.19, "lower_mark_eV": -10.6, "upper_mark_eV": -9.6}, "Bi 6p": {"electrons_per_atom": 4.0, "centre_eV": -1.61, "lower_mark_eV": -3.0, "upper_mark_eV": -0.5}}, "states_at_the_fermi_level_per_eV_per_atom": 0.24, "mean_states_per_eV_per_atom_in_ranges_from_the_fermi_level": {"−1.5 to 0 eV": 1.02, "−0.3 to 0 eV": 0.36, "0 to 0.3 eV": 0.18, "0 to 1.5 eV": 0.15}, "shares_at_the_fermi_level_percent": {"Bi 6p": 66, "Y 4d": 26, "Ca 3d": 5, "Bi 6s": 1, "the rest": 2}, "states_at_the_fermi_level_per_eV_per_atom_of_its_element": {"Ca 3d": 0.13, "Y 4d": 0.16, "Bi 6s": 0.003, "Bi 6p": 0.32}}, "ground_state": {"method": "r²SCAN+rVV10", "program": "our DFT code", "energy_above_hull_meV_per_atom": 25, "magnetic_order": "none"}, "notes_on_the_results": {"notes": ["Part of Y 4d lies far down, among the s bands, which pull its lower mark down to −7.5 eV, and can pull its centre too, which comes out at −1.81 eV, so neither is given as a value.", "Within 1.5 eV of the Fermi level the density of states, per eV and atom and averaged over about 0.1 eV, is highest (1.83) at −1.25 eV. It stays above half of that from −1.63 to −0.48 eV, which reaches beyond those 1.5 eV. Within 1.5 eV of the Fermi level it is lowest (0.079) at +0.60 eV."]}, "run_times": {"this_property": ["Our DFT code, r²SCAN+rVV10 single point with density of states, 2 runs (10 atoms, 8×8×8 k-mesh, 15×15×15 k-mesh for the density of states): 93 to 94 s each on 16 vCPUs (AMD EPYC).", "Of these, the runs added for the analysis of the shells (methods run: r²SCAN+rVV10) used 25 vCPU-minutes.", "Of these, the runs added for the analysis of the Fermi level (methods run: r²SCAN+rVV10) used 25 vCPU-minutes.", "A calculation may also rest on runs that weren't added for it."]}}